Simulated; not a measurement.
{"stack_from_the_bottom_up": "Mo(001) | Al-terminated RuAl(001)", "subject": "The electrical resistance and the adhesion of a clean, sharp join of two conductors, as at the floor of a via in a chip's wiring.", "series": ["Sharp joins of Mo and RuAl (what changes is their faces or their orientation, and with those the strains of the match)", "Sharp joins with Mo(001) (what changes is the other conductor, and with it the match of the lattices)", "Sharp joins with Al-terminated RuAl(001) (what changes is the other conductor, and with it the match of the lattices)"], "method": {"structure": "Plane-wave PAW r²SCAN in our DFT code, at 0 K, with a smooth cutoff centred on 450 eV and no spin–orbit coupling. The slab has 28 atoms and 19 Å², with vacuum beyond it and a dipole correction. Its crystals share one plane lattice, at which each bulk was relaxed along the normal. Each lead's outer planes keep that bulk's spacing, and the upper ones move as one block. The rest was relaxed with 42 k-points in the plane and 0.2 eV of Gaussian smearing, without spin.", "search": "The learned potentials PET-MAD-XS and PET-MAD proposed forms, in 360 relaxations and short anneals. Those varied each crystal's translation and twin, and the number of each lead's atoms at its face (by whole formula units), which come from or go to its bulk. 2 of 2 independent searches ended within 0.01 J/m² of PET-MAD's lowest. r²SCAN relaxed 1 form, and the lowest that kept both leads' crystals whole is given. The faces, their terminations and orientation, and the repeat were chosen, and not searched. The interfaces were kept sharp, so mixing and reaction weren't tried.", "resistance": "Landauer transmission at zero bias between two semi-infinite perfect crystals, from plane-wave PAW DFT in our DFT code, in r²SCAN, PBEsol and LAK (the meta-GGA of Lebeda, Aschebrock and Kümmel), all on one structure. The junction's potential comes from a slab of 54 atoms, with about 15 Å or more of each crystal, k-points that span 38 Å or more, a Gaussian smearing of 0.1 eV and no search for lower electronic states. Each crystal's potential comes from a bulk run of its own. The plane waves fade out smoothly around 450 eV in r²SCAN, 360 eV in PBEsol and 570 eV in LAK. The conductance per area, G, is averaged over the electrons' energies at 300 K, with the atoms at rest, and is summed over 1,513 inequivalent k-points in r²SCAN, which the program refined. With G₁ and G₂ the perfect crystals' ballistic conductances, the specific resistance is 1/G − (1/G₁ + 1/G₂)/2, a formula that takes the arriving electrons' directions to be randomised. 1 fΩ m² is 10⁻¹⁵ Ω m².", "adhesion": "The work of adhesion parts two materials. A bare lead is left with a perfect, pure face, for which any atoms come from or go to its bulk. Each half keeps the stack's plane lattice, and was shaken and relaxed by r²SCAN, with no search for reconstructions. The energies are single points with 86 k-points and 0.15 eV of smearing, extrapolated to none, each with a search for lower electronic states, which tries other magnetic orders in r²SCAN only. PBEsol and RPBE use r²SCAN's structures, scaled evenly to their own mean volume of the two leads."}, "checks_and_errors": {"resistance": "This method missed its lab check. On sharp joins of 27 pairs of elemental metals, the main method differed from the resistances measured in cold, mostly sputtered multilayers by a factor of 1.8 on average, with 16 too high, and several off by over threefold. A magnet counted by a quarter of the sum of its two spins' resistances. Without the 4 pairs that mix most in those samples the mean factor was 1.6. Where two pairs' measurements differ by over 75%, it ordered them rightly 83% of the time. Through a layer of h-BN it was many orders of magnitude under the one measurement, whose transferred sheet may not have been in clean contact. We found no usable measurement for a conducting liner, a residue or a compound's join. As a second code, SIESTA with TBtrans repeated 88 of our smaller junctions in PBEsol, on the same structures and by the same formula. Of those, 53 had a liner or residue, and 81 were drawn at random. It gave no result on 2 more. It hadn't finished 2 more. Our DFT code's whole resistance differed from SIESTA's by a median 1.9%, and by at most 17%.", "adhesion": "Works of adhesion missed our lab check, on 12 similar pairs, nearly all with Cu. Clean cells at 0 K differed from the measurements, most of which were made hot, by 99% of their size on average (10 too high).", "our_tests_of_these_stacks": "In 12 stacks, longer leads with refined k-points moved the resistance by under 4%, but by 9% through graphene. In eight, denser k-points moved the work by under 1%. Relaxing 4 Å more of each lead moved the work by up to 3%, and the resistance by up to 4% in six joins and by 5, 9 and 21% through three crystalline films. In 12 joins drawn at random, a search of twice the effort from another seed found a form over 0.01 J/m² lower once, by 0.02 J/m². Another orientation can change both values far more. ", "limits": "A real join is often rough, mixed or contaminated. A small repeat has no widely spaced misfit dislocations, and fixes the crystals' orientation and strain."}, "layers_in_r²SCAN": {"lower Mo": {"crystal": "bcc", "surface_cells": 2, "principal_strains_in_the_plane_percent": [-2.7, -2.7], "strain_along_the_normal_percent": 1.9}, "upper RuAl": {"crystal": "CsCl type", "surface_cells": 2, "principal_strains_in_the_plane_percent": [2.8, 2.8], "strain_along_the_normal_percent": -2.4, "least_angle_between_its_closest_rows_and_those_of_the_crystal_below_deg": 0}, "atoms_added_to_the_lower_and_the_upper_lead's_perfect_face": [0, 0]}, "resistance": {"by_method": {"r²SCAN": {"specific_resistance_fOhm_m2": 3.25, "conductance_per_fOhm_m2": 0.2496, "perfect_crystal's_ballistic_conductance_per_fOhm_m2": {"lower Mo": 1.3, "upper RuAl": 1.33}, "percent_of_channels_reflected": {"lower Mo": 80.9, "upper RuAl": 81.3}, "percent_that_must_reflect_for_want_of_a_channel_at_the_same_wavevector_of_this_cell": {"lower Mo": 26.0, "upper RuAl": 28.0}, "program's_estimate_of_the_k_sum's_error_in_the_conductance_percent": 0.8}, "PBEsol": {"specific_resistance_fOhm_m2": 3.06, "conductance_per_fOhm_m2": 0.2626, "perfect_crystal's_ballistic_conductance_per_fOhm_m2": 1.34, "percent_of_channels_reflected": 80.3, "percent_that_must_reflect_for_want_of_a_channel_at_the_same_wavevector_of_this_cell": 26.0, "change_in_the_resistance_on_every_other_k_point_percent": 5.8}, "LAK": {"specific_resistance_fOhm_m2": 3.57, "conductance_per_fOhm_m2": 0.2302, "perfect_crystal's_ballistic_conductance_per_fOhm_m2": {"lower Mo": 1.26, "upper RuAl": 1.33}, "percent_of_channels_reflected": {"lower Mo": 81.8, "upper RuAl": 82.7}, "percent_that_must_reflect_for_want_of_a_channel_at_the_same_wavevector_of_this_cell": {"lower Mo": 27.0, "upper RuAl": 30.0}, "program's_estimate_of_the_k_sum's_error_in_the_conductance_percent": 0.8}}, "range_across_methods_as_percent_of_their_mean": 15.5, "what_it_adds_to_a_via_of_10_by_10_nm_in_r²SCAN_ohm": 32.5, "specific_resistance_if_the_join_scattered_every_electron_at_random_from_r²SCAN's_leads_fOhm_m2": 0.758}, "adhesion": {"lower Mo | upper RuAl": {"work_of_adhesion_J_m2": {"r²SCAN": 4.12, "PBEsol": 4.42, "RPBE": 3.64}, "work_functions_of_the_parted_faces_in_r²SCAN_eV": {"lower half": 4.14, "upper half": 3.36}}}, "the_last_work_in_two_codes_by_r²SCAN_on_the_relaxation's_k_points_J_m2": {"VASP": 4.14, "our DFT code": 4.12}, "with_copper_for_comparison": {"Cu(111) | Mo(001)": {"specific_resistance_fOhm_m2": {"r²SCAN": 0.816, "PBEsol": 0.803, "LAK": 0.829}, "work_of_adhesion_J_m2": {"r²SCAN": 3.32, "PBEsol": 3.56, "RPBE": 2.63}}}, "bonds_and_charges_in_r²SCAN": {"lower Mo | upper RuAl": {"spacing_of_the_two_first_layers_A": 1.72, "their_ranges_of_heights_A": [0.0, 0.0], "pairs_of_the_two_materials": {"Mo-Al": {"shortest_A": 2.77, "within_3.19_A": {"per_nm2": 42.5, "mean_A": 2.77}}, "Mo-Ru": {"shortest_A": 3.08, "within_3.48_A": {"per_nm2": 10.6, "mean_A": 3.08}}}, "atoms_at_the_interface": {"lower Mo": {"Mo": {"atoms": 2, "mean_bader_charge_e": -0.44, "mean_hirshfeld_moment_muB": 0.03}}, "upper RuAl": {"Al": {"atoms": 2, "mean_bader_charge_e": 1.7, "mean_hirshfeld_moment_muB": 0.0}}}}, "the leads' deeper relaxed planes": {"lower Mo": {"Mo": {"atoms": 6, "mean_bader_charge_e": 0.02, "mean_hirshfeld_moment_muB": 0.0}}, "upper RuAl": {"Ru": {"atoms": 4, "mean_bader_charge_e": -2.19, "mean_hirshfeld_moment_muB": 0.0}, "Al": {"atoms": 2, "mean_bader_charge_e": 2.05, "mean_hirshfeld_moment_muB": 0.0}}}, "net_bader_charge_e_per_nm2": {"lower Mo": -4.1, "upper RuAl": 4.1}}, "notes": ["r²SCAN found moments of up to 0.5 μB in the stack and 0.4 μB in the lower half, counting the slab's far faces. The other methods' single points lost them, so those moments may be an artefact of r²SCAN."], "structure": {"about": "The relaxed slab. Its first 6 atoms and its next 6 are perfect crystal, which the lower and the upper lead continue.", "cell_A": [[4.3373, 0.0, 0.0], [0.0, 4.3373, 0.0], [0.0, 0.0, 33.0]], "atoms_A": [["Mo", 2.169, 0.0, 9.711], ["Mo", 0.0, 2.169, 9.711], ["Mo", 0.0, 0.0, 8.106], ["Mo", 2.169, 2.169, 8.106], ["Mo", 2.169, 0.0, 6.5], ["Mo", 0.0, 2.169, 6.5], ["Al", 0.0, 0.0, 23.533], ["Al", 2.169, 2.168, 23.533], ["Ru", 0.0, 2.168, 24.99], ["Ru", 2.169, 0.0, 24.99], ["Al", 0.0, 0.0, 26.446], ["Al", 2.169, 2.168, 26.446], ["Mo", 2.169, 0.0, 16.038], ["Mo", 0.0, 2.169, 16.038], ["Mo", 0.0, 0.0, 14.539], ["Mo", 2.169, 2.169, 14.539], ["Mo", 2.169, 0.0, 12.918], ["Mo", 0.0, 2.169, 12.918], ["Mo", 0.0, 0.0, 11.337], ["Mo", 2.169, 2.169, 11.337], ["Al", 0.0, 0.0, 17.755], ["Al", 2.169, 2.169, 17.755], ["Ru", 0.0, 2.168, 19.12], ["Ru", 2.169, 0.0, 19.12], ["Al", 0.0, 0.0, 20.619], ["Al", 2.169, 2.168, 20.619], ["Ru", 0.0, 2.168, 22.077], ["Ru", 2.169, 0.0, 22.077]]}, "run_times": ["r²SCAN relaxation of a bulk crystal, in our DFT code, 2 runs (1 to 2 atoms): 7 to 9 s each on 16 vCPUs (AMD EPYC).", "r²SCAN relaxation of the bulk crystals on their common plane lattice, in our DFT code (1 atoms): 31 s on 16 vCPUs (AMD EPYC).", "search for the stack's forms with the learned potentials PET-MAD-XS and PET-MAD, 2 runs (28 atoms): 204 to 228 s each on 16 vCPUs (AMD EPYC).", "r²SCAN relaxation of the stack, in our DFT code (28 atoms): 81 s on 16 vCPUs (AMD EPYC).", "r²SCAN single point, in our DFT code, 3 runs (14 to 28 atoms): 83 to 671 s each on 16 vCPUs (AMD EPYC).", "r²SCAN relaxation of one of the parted halves, in our DFT code, 2 runs (14 atoms): 20 to 39 s each on 16 vCPUs (AMD EPYC).", "PBEsol relaxation of a bulk crystal, in our DFT code, 2 runs (1 to 2 atoms): 10 to 12 s each on 16 vCPUs (AMD EPYC).", "PBEsol single point, in our DFT code, 3 runs (14 to 28 atoms): 35 to 108 s each on 16 vCPUs (AMD EPYC).", "RPBE relaxation of a bulk crystal, in our DFT code, 2 runs (1 to 2 atoms): 6 to 11 s each on 16 vCPUs (AMD EPYC).", "RPBE single point, in our DFT code, 3 runs (14 to 28 atoms): 26 to 99 s each on 16 vCPUs (AMD EPYC).", "r²SCAN transmission in our DFT code, 2 runs (54 atoms): 602 to 1,604 s each on 16 vCPUs (AMD EPYC).", "PBEsol transmission in our DFT code (54 atoms): 304 s on 16 vCPUs (AMD EPYC).", "LAK transmission in our DFT code, 2 runs (54 atoms): 1,740 to 2,382 s each on 16 vCPUs (Intel Xeon)."]}